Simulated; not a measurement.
{"formula": "BiMg2MnO6", "space_group": "R3", "property": "dielectric response", "method": {"name": "PBEsol+U (U = 3.9 eV on Mn) perturbation theory, at 0 K", "program": "dft", "known_error": "In our tests of PBEsol on magnetic insulators, nearly all with a U, the electronic permittivity was typically 17% above the measured one (17 crystals, whose mean errors ran from 5 to 40%), and the static one typically 15% off, mostly too high, and at worst by about 43% (19, many measured at room temperature)."}, "notes": ["The values leave out spin–orbit coupling.", "The remaining notes are on the crystal's structure and ground state.", "In our tests on oxides, the gap in r²SCAN with a U missed measured ones by 0.5 eV on average, and was about as often too wide as too narrow.", "r²SCAN+U can choose the wrong magnetic order, or give one to a crystal that really has none."], "values": {"static_permittivity": null, "electronic_permittivity": null, "ionic_permittivity": null, "refractive_index": null, "principal_refractive_indices": null, "birefringence": null, "reflectance_below_the_gap": null, "electronic_polarisability_Å3_per_formula_unit": null, "static_permittivity_tensor": null, "electronic_permittivity_tensor": null, "born_charges_e": null, "infrared_active_frequencies_cm-1": null, "permittivity_that_each_adds": null, "other_optical_frequencies_cm-1": null, "highest_polar_longitudinal_frequency_cm-1": null}, "structure": {"cell": {"a": 5.222, "c": 14.027}, "sites": [["Bi", "3a", 0, 0, 0], ["Mg", "3a", 0, 0, 0.21], ["Mg", "3a", 0, 0, 0.7215], ["Mn", "3a", 0, 0, 0.515], ["O", "9b", -0.0018, 0.6427, 0.7835], ["O", "9b", 0.0681, 0.3748, 0.2736]], "relaxed_in": "r²SCAN+U (U = 1.7 eV on Mn)", "starting_structure": "a calculated one from the Alexandria database"}, "ground_state": {"method": "r²SCAN+U", "program": "dft", "energy_above_hull_meV_per_atom": 110, "magnetic_order": "ferromagnetic"}, "notes_on_the_results": {"notes": ["No permittivity is given. In r²SCAN+U the gap is under 0.3 eV, so the crystal was relaxed again in PBEsol+U, with a U of 3.9 eV on Mn. These results are for that crystal, and the structure that is given is the one from which it began. The new cell is 0.4% larger. In PBEsol+U the crystal has no gap, so it screens a steady field completely."]}, "run_times": {"this_property": ["PBEsol+U single point, 12 runs (10 atoms, spin-polarised): from 10 s to 23 s (both of those: 98 k-points) on 4 vCPUs (Intel Xeon), summing to 3.5 min.", "PBEsol+U single point (10 atoms, 800 k-points, spin-polarised): 16 s on 16 vCPUs (Intel Xeon).", "PBEsol+U search for the lowest filling of the orbitals, 2 runs (10 atoms, 25 k-points, spin-polarised, light settings): 6 to 7 s each on 4 vCPUs (Intel Xeon).", "PBEsol+U relaxation (10 atoms, 7×7×7 k-mesh, spin-polarised, 5 steps): 10 s on 16 vCPUs (AMD EPYC).", "PBEsol+U single point with band energies, 5 runs (10 atoms, 800 k-points, spin-polarised): from 11 s (bands at 30 k-points) to 50 s (bands at 671 k-points) on 16 vCPUs, summing to 2.2 min.", "Together these used 57 vCPU-minutes."]}}